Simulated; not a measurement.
{"formula": "Bi", "space_group": "Pnma", "property": "relaxed structure and formation energy", "method": {"name": "r²SCAN+rVV10", "program": "dft", "known_error": "On elements in our tests, it missed measured volumes by 1.5% on average. Its competing phases and elements may have used any of our builds. Put on one zero, their energies agreed within 0.13 meV per atom in nine of ten, but about one magnetic run in fifty ended in another state."}, "notes": ["The values with spin–orbit coupling rest on a further run, with no atom moved. All the others leave it out.", "The hull is built from a list of measured and predicted phases of these elements, in the same method. Most of those were relaxed by a learned potential and then loosely by DFT, which in a few left the potential's cell as it was.", "Without spin–orbit coupling, which lowers free atoms of Tl, Pb, Bi and Po, the cohesive energy is too high.", "A label such as Bi1 counts that element's sites, in the structure's order.", "The formation energy is relative to rhombohedral Bi."], "values": {"formation_energy_eV_per_atom": 0.049, "energy_above_hull_meV_per_atom": 50, "cohesive_energy_eV_per_atom": 2.5, "band_gap_eV": 0.0, "states_at_fermi_level_per_eV_per_atom": null, "unenhanced_sommerfeld_coefficient_mJ_per_K2_per_mol_of_atoms": null, "density_g_per_cm3": 10.01, "volume_Å3_per_atom": 34.68, "magnetic_order": "none", "formation_energy_with_spin_orbit_eV_per_atom": 0.058, "band_gap_with_spin_orbit_eV": 0.0, "states_at_fermi_level_with_spin_orbit_per_eV_per_atom": null, "dimensions_of_bonding": 3, "is_polar": false, "nearest_neighbours_Å": {"Bi–Bi": 3.06}, "neighbours": {"Bi1": "6 Bi at 3.06 to 3.62 Å", "Bi2": "6 Bi at 3.07 to 3.64 Å", "Bi3": "6 Bi at 3.06 to 3.64 Å", "Bi4": "6 Bi at 3.09 to 3.62 Å"}}, "measured": ["Measured on Bi (phase not stated): band gap 0.8 eV (monolayer, planar honeycomb bonded to SiC(0001), topologically nontrivial gap).", "Measured on Bi (R-3m): cohesive energy 209.6 kJ/mol (sublimation enthalpy to atoms).", "Measured on Bi (R-3m): cohesive energy 207 kJ/mol (atomisation energy).", "Measured on Bi (R-3m): cohesive energy 209.6 kJ/mol, or 2.172 eV per atom (enthalpy of atomisation).", "Measured on Bi (A7, R-3m): density 9.8 g/cm³ (293 K).", "Measured on Bi (phase not stated): density 9.8 g/cm³ (solid phase).", "Measured on Bi (R-3m): volume 34.99 Å³/atom (4 K, diffraction).", "Measured on Bi (R-3m): volume 35.38 Å³/atom (diffraction)."], "structure": {"cell": {"a": 13.104, "b": 6.384, "c": 6.633}, "sites": [["Bi", "4c", 0.024, 0.25, 0.1761], ["Bi", "4c", 0.2206, 0.25, 0.6598], ["Bi", "4c", 0.2569, 0.25, 0.2033], ["Bi", "4c", 0.4868, 0.25, 0.7838]], "relaxed_in": "r²SCAN+rVV10", "before_relaxation": {"source": "a calculated one from the Alexandria database", "space_group": "Pnma", "cell": {"a": 12.919, "b": 6.477, "c": 6.682}, "sites": [["Bi", "4c", 0.0037, 0.25, 0.1844], ["Bi", "4c", 0.2177, 0.25, 0.6587], ["Bi", "4c", 0.2544, 0.25, 0.1956], ["Bi", "4c", 0.4666, 0.25, 0.7799]]}}, "notes_on_the_results": {"notes": ["DFT reaches this structure both by itself and after a learned potential has taken the relaxation's first steps. No distortion of lower symmetry was looked for, except any that an order of spins or orbitals brings, so the crystal may be unstable against one.", "The crystal lies 50 meV per atom above another structure of this formula, a measured one (COD 9009658) in space group R-3m. That structure has a formation energy of 0.000 eV per atom and 35.3 Å³ per atom, and is listed with 2 atoms in its primitive cell. On its own mesh of k-points, that structure's gap is zero in r²SCAN+rVV10.", "No moments survive from a start with parallel spins.", "It has no gap, as the valence and conduction bands overlap, by at least 0.34 eV.", "With spin–orbit coupling it has no gap, as the valence and conduction bands overlap by at least 0.13 eV. Without it there is none, as they overlap by at least 0.34 eV. The two overlaps come from different k-points, so a change in them needn't all be the coupling's.", "No value is given for the states at the Fermi level or the Sommerfeld coefficient, since the k-mesh may be too coarse for them."]}, "run_times": {"relaxation_and_ground_state": ["The learned potential PET-MAD, first guess at the structure, which DFT may not use (16 atoms): 12 s on 4 vCPUs (AMD EPYC).", "r²SCAN+rVV10 single point, 2 runs (16 atoms, 18 k-points, spin-polarised): 33 to 75 s each on 4 vCPUs.", "r²SCAN+rVV10 single point (16 atoms, 180 k-points): 21 s on 16 vCPUs (Intel Xeon).", "r²SCAN+rVV10 relaxation, 4 runs (16 atoms): from 14 s (36 k-points, 11 steps) to 99 s (64 k-points, 18 steps) on 16 vCPUs, summing to 3.3 min.", "r²SCAN+rVV10 single point with band energies, 3 runs (16 atoms, 72 k-points): from 19 s (bands at 32 k-points) to 39 s (bands at 107 k-points) on 16 vCPUs (Intel Xeon), summing to 79 s.", "r²SCAN+rVV10 single point with density of states (16 atoms, 75 k-points, 600-point k-mesh for the density of states): 12 s on 16 vCPUs (AMD EPYC).", "r²SCAN+rVV10+SOC single point with density of states (16 atoms, 75 k-points, 600-point k-mesh for the density of states): 19 min on 16 vCPUs (Intel Xeon).", "r²SCAN+rVV10+SOC single point with band energies (16 atoms, 75 k-points, bands at 16 k-points): 46 s on 16 vCPUs (Intel Xeon).", "Together these used 6.9 vCPU-hours."]}}